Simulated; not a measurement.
{"formula": "NaCaMnBr6", "space_group": "P312", "property": "magnetic ground state among collinear orders", "method": {"name": "r²SCAN+U+rVV10 (U = 1.7 eV on Mn)", "program": "dft", "known_error": "On oxides and halides with a U in our tests, it told rightly whether a magnet has a net moment or is an antiferromagnet in 158 of 184, missed measured ordered moments by 0.3 μB on average, and gave an order to 10 of 11 that really have none. Its competing phases and elements may have used any of our builds. Put on one zero, their energies agreed within 0.13 meV per atom in nine of ten, but about one magnetic run in fifty ended in another state."}, "notes": ["The moments are spins alone, and a site's is that within a sphere whose radius is about 0.4 of its atom's shortest bond.", "The polarisation is averaged over about 0.1 eV."], "caution": "Some of these results are doubtful; see the notes after them.", "values": {"magnetic_order": "ferromagnetic", "kind_of_order_is_decided_in_this_method": true, "net_moment_μB_per_formula_unit": 4.0, "magnetisation_T": 0.18, "site_moments_μB": {"Mn": 4.18, "Br": -0.05}, "spin_polarisation_at_fermi_level_percent": 100, "whole_band_gap_of_the_insulating_spin_eV": 3.8, "list_of_orders": [{"order": "parallel spins", "energy_meV_per_magnetic_atom": 0}, {"order": "spins opposed in none of the Mn–Mn pairs at 6.32 Å and 1/3 at 6.96 Å", "energy_meV_per_magnetic_atom": 12.9}, {"order": "spins opposed in all of the Mn–Mn pairs at 6.32 Å and 2/3 at 6.96 Å", "energy_meV_per_magnetic_atom": 16.6}, {"order": "spins opposed in none of the Mn–Mn pairs at 6.32 Å and 2/3 at 6.96 Å", "energy_meV_per_magnetic_atom": 32}]}, "structure": {"cell": {"a": 6.96, "c": 6.319}, "sites": [["Na", "1a", 0, 0, 0], ["Ca", "1d", "1/3", "2/3", 0.5], ["Mn", "1f", "2/3", "1/3", 0.5], ["Br", "6l", 0.3675, 0.0286, 0.7417]], "relaxed_in": "r²SCAN+U+rVV10 (U = 1.7 eV on Mn)", "starting_structure": "a calculated one from the Alexandria database"}, "ground_state": {"method": "r²SCAN+U+rVV10", "program": "dft", "energy_above_hull_meV_per_atom": 80}, "notes_on_the_results": {"notes": ["By their coarse meshes of k-points, the list's energies can be several meV off.", "This is the lowest state found from seven collinear starts. The list's distances and energies, per Mn, are from rougher runs with fewer k-points, on the structure relaxed from parallel spins. With the full k-points, and relaxed only where that promised a gain, the best other state of short period (spins opposed in all of the pairs at 6.32 Å and 2/3 at 6.96 Å) lies 16.3 meV per Mn higher. An order that turns over less often, as with two layers up and two down, or unevenly, as with one spin in four, lies closer to parallel spins, at +14.2 meV per Mn with the full k-points, but isn't counted as the best other state. The list leaves out further states, from +43 up.", "The Mn ions lie on a symmetry axis and, by a rough count from the net moment, may have their d level partly filled. Uniform strains that split it led to no clearly lower state, but no run started from a Jahn–Teller distortion that alternates from ion to ion. So r²SCAN+U+rVV10 could have missed a gap that needs such a distortion, or an order of the orbitals or charges.", "The electrons with a U may settle in several states, and this is the lowest that a search found in this cell.", "It is a half-metal, with its gap in the minority spin.", "The crystal comes out as a metal with its U, which suits insulators: a U favours moments, and an order of charges or orbitals that would open a gap can be missed."]}}